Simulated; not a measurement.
{"series": "Guests making the same hops into vacancies of amorphous Pd₈₀Si₂₀, in which only the guest changes", "guest": "W", "host": "amorphous Pd₈₀Si₂₀", "what": "One W atom on a site of Pd, hopping into a vacancy of that site's element beside it. A real glass needn't diffuse by vacancies, which can close up, above all when it's warm.", "method": "Plane-wave PAW DFT in our DFT code, in neutral cells at the host's own lattice, with a Gaussian smearing of 0.1 eV and no vibrational terms. r²SCAN relaxed the atoms to about 0.025 eV/Å, and ran climbing-image elastic bands to 0.06, at the one k-point (¼, ¼, ¼) and without the program's default test that a top has only one unstable direction. Its energies are single points with a search for lower electronic states, on a shifted 2×2×2 mesh, with a smooth cutoff centred on 510 eV, and are extrapolated to no smearing. PBEsol and RPBE have the same structures, scaled to the host's volume in that functional, with no relaxation or search of their own, so a very low barrier can come out negative. They start from r²SCAN's state, or for a foreign guest from V to Ni afresh, with a moment on it.", "search": "The learned potential PET-MAD-S 1.6 tried 24 random vacancies, each with up to three of its nearest like atoms. 17 stayed open at both ends of a hop with a barrier, and each took its easiest such hop. r²SCAN ran 12 of them for the host's own atom, and these are among those that it confirmed. So they aren't a fair sample of all its sites, and probably favour that atom over a guest. A guest starts from that atom's band. The potential also relaxed three bowed paths for it, and r²SCAN ran the lowest that went another way, if that was about as low. Other neighbours' hops, and the vacancy's way back round the guest, weren't tried.", "definitions": "The substitution energy is that of exchanging a host atom for the guest, with both elements as reservoirs. It and the binding count from any lower state to which the host relaxed once its atom was put back (host_settled_by_eV). A vacancy's formation energy is against its own element too. The binding is positive where the guest makes the vacancy cheaper to form. The barrier is the path's top over its start. The activation over the host's own atom is the guest's barrier, less that atom's on the same hop and less the binding. An element's reference is its crystal, relaxed in each functional: body-centred cubic W; face-centred cubic Pd (μB an atom: 0.4 in r²SCAN, 0.2 in PBEsol, 0.4 in RPBE, though the real metal is no magnet). A rate is (kT/h) exp(−barrier/kT), with that prefactor assumed, for a guest that is already at the start. It ignores the hop back, and so is no rate of diffusion. Neighbours lie within 0.45 Å of the sum of the two covalent radii. Charges and volumes are Bader's, and are null where the program warned of unstable basins at or beside the guest, and for Be, whose charges proved erratic. Moments are Hirshfeld's, and in a host that is otherwise no magnet a small one on the cell alone may be an artefact. atoms_near lists those within 3.6 Å of the guest, by their x, y and z from it in Å. band is at the one k-point, and gives each image's distance of the guest from its start in Å, and its energy in eV. Of the other bands, an unfinished one was usually stopped as too high, so its top is no saddle, and one to no well ends under 0.05 eV below its top. band's_warnings are the program's own codes. estimated_change_at_a_relaxed_volume_eV comes from the pressures and the bulk modulus, and isn't included in any value.", "lab_check": "This missed its check. In 16 cases in Pd–Cu–Si and Fe–Ni–B glasses, changes between guests in the main method's mean activation over the host's own atom were set against those in measured activation energies of diffusion (as tabulated by Faupel et al., Rev. Mod. Phys., 2003). They were off by a mean of 0.92 eV, or 105% of their measured size, and 20 of the 45 over 0.3 eV had the right sign. No barrier, binding, substitution energy or vacancy's energy was checked by itself.", "known_errors": "Sites differ, and one guest's barriers in one host scatter by a median 60% of their mean. A missed path leaves a barrier too high. Twice as many bowed paths from another seed moved 48 barriers by a mean of 0.000 eV (0.0% of their mean size). Going from the one k-point to the mesh moved 1309 barriers of voids and vacancies by a mean of 0.05 eV (5% of their mean size), and a 3×3×3 mesh then moved 16 voids' barriers by a mean of 0.02 eV (1% of their mean size). VASP's r²SCAN, on the same structures, differed from 23 barriers by a mean of 0.005 eV (0.5% of their mean size). The test of a top's order left 13 voids' barriers unchanged, 12 of them in metallic glasses. Three more, in trial cells of nitrides, gave no comparison, as the repeat found a lower start. No larger cell was tried.", "the_host": {"cells": "3 periodic cells with no surface, chosen from four or five for a low energy and no strong Bragg peak, though so small a cell can be partly ordered or demixed. Learned potentials quenched them from the melt (NEP89, under 1 GPa, at about 2 and 8 K/ps). The learned PET-MAD-S 1.6 annealed each briefly and kept whichever of 490 or more local disturbances, swaps of unlike atoms among them, lowered it, and r²SCAN relaxed it to about zero stress. Such a glass can still settle further, and a deposited film can be more porous, less pure or crystalline.", "atoms_in_a_cell": {"Pd": 80, "Si": 20}, "in_r²SCAN_without_spin": {"density_g_cm3": 10.2, "one_cell's_rough_bulk_modulus_GPa": 170, "states_at_the_Fermi_level_per_eV_and_atom": 0.42, "mean_Bader_charges_e": {"Pd": -0.27, "Si": 1.08}}}, "over_the_hops": {"on_Pd_sites": {"substitution_energy_eV": {"count": 4, "mean": {"r²SCAN": 1.72, "PBEsol": 1.43, "RPBE": 1.54}, "r²SCAN's_range": [1.48, 2.04], "r²SCAN's_standard_error": 0.13, "methods'_agreement_beyond_0.05_eV": {"on_each_member's_sign": {"agree": 4, "disagree": 0}, "on_each_pair's_order": {"agree": 6, "disagree": 0}}}, "binding_to_the_vacancy_eV": {"count": 2, "mean": {"r²SCAN": -0.27, "PBEsol": -0.27, "RPBE": -0.3}, "r²SCAN's_range": [-0.29, -0.24], "r²SCAN's_standard_error": 0.03, "methods'_agreement_beyond_0.05_eV": {"on_each_member's_sign": {"agree": 2, "disagree": 0}, "on_each_pair's_order": {"agree": 0, "disagree": 0, "too_close_to_tell": 1}}}, "barrier_eV": {"count": 3, "mean": {"r²SCAN": 0.51, "PBEsol": 0.5, "RPBE": 0.52}, "r²SCAN's_range": [0.43, 0.6], "r²SCAN's_standard_error": 0.05, "methods'_agreement_beyond_0.05_eV": {"on_each_member's_sign": {"agree": 3, "disagree": 0}, "on_each_pair's_order": {"agree": 3, "disagree": 0}}}, "activation_over_the_host's_own_atom_eV": {"count": 2, "mean": {"r²SCAN": 0.43, "PBEsol": 0.6, "RPBE": 0.49}, "r²SCAN's_range": [0.35, 0.51], "r²SCAN's_standard_error": 0.08, "methods'_agreement_beyond_0.05_eV": {"on_each_member's_sign": {"agree": 2, "disagree": 0}, "on_each_pair's_order": {"agree": 1, "disagree": 0}}}}}, "hops": [{"hop": 1, "cell": 1, "between_sites_of": "Pd", "no_binding": "Beside the vacancy the guest led to an arrangement that is lower for the host's own atom too, and that gain would count as binding.", "doubts": ["Some of these results are doubtful; see the notes after them."], "barrier_eV": {"r²SCAN": 0.43, "PBEsol": 0.39, "RPBE": 0.42}, "end_over_start_eV": {"r²SCAN": -0.68, "PBEsol": -0.78, "RPBE": -0.67}, "substitution_energy_eV": {"r²SCAN": 1.55, "PBEsol": 1.2, "RPBE": 1.4}, "barrier_of_the_host's_own_atom_eV": {"r²SCAN": 0.18, "PBEsol": 0.19, "RPBE": 0.17}, "vacancy's_formation_energy_with_no_guest_eV": {"PBEsol": 1.27, "RPBE": 0.98}, "log10_of_the_hop's_rate_per_s": {"100 °C": {"r²SCAN": 7.1, "PBEsol": 7.7, "RPBE": 7.2, "spread": 0.6}, "400 °C": {"r²SCAN": 9.9, "PBEsol": 10.3, "RPBE": 10.0, "spread": 0.4}}, "in_r²SCAN": {"with_no_vacancy": {"distance_from_the_site_Å": 0.2, "neighbours": {"Pd": {"count": 11, "shortest_Å": 2.6, "mean_Å": 2.81}, "Si": {"count": 1, "shortest_Å": 2.45, "mean_Å": 2.45}}, "charge_e": 0.94, "volume_Å³": 14.7, "moment_μB": 0.0}, "at_the_start": {"neighbours": {"Pd": {"count": 9, "shortest_Å": 2.58, "mean_Å": 2.79}, "Si": {"count": 1, "shortest_Å": 2.44, "mean_Å": 2.44}}, "charge_e": 0.9, "volume_Å³": 16.0, "moment_μB": 0.0, "atoms_near": "Si 2.22 -1.00 -0.03; Pd -0.84 -2.36 -0.60; Pd -0.93 -0.33 -2.44; Pd 0.32 2.09 -1.62; Pd -1.49 2.11 0.67; Pd 0.51 -1.97 1.74; Pd -0.97 0.20 2.51; Pd 2.61 1.51 -0.17; Pd 2.15 0.25 2.22; Pd 2.06 -0.02 -2.32; Si -2.13 1.90 -1.60; Pd -2.43 -1.97 1.55; Pd 0.89 3.13 1.29"}, "at_the_top": {"neighbours": {"Pd": {"count": 8, "shortest_Å": 2.61, "mean_Å": 2.69}, "Si": {"count": 1, "shortest_Å": 2.76, "mean_Å": 2.76}}, "volume_Å³": 15.7, "moment_μB": 0.6, "cell's_moment_μB": 0.8, "moment's_size_in_each_method_μB": {"r²SCAN": 0.6, "PBEsol": 0.0, "RPBE": 0.0}, "atoms_near": "Pd 0.51 -0.48 -2.51; Pd -0.38 2.42 0.96; Pd 0.34 -2.55 -0.60; Pd 1.46 -1.55 1.64; Pd 1.32 1.99 -1.30; Pd -2.13 -0.04 -1.69; Pd -1.32 -1.79 1.58; Si -1.12 2.12 -1.35; Pd 0.00 0.43 2.72; Si 3.16 -0.74 0.06; Si -2.20 -2.41 -0.48; Pd -3.05 1.79 0.19"}, "moving_most_across_the_top": "the guest", "at_the_end": {"neighbours": {"Pd": {"count": 11, "shortest_Å": 2.54, "mean_Å": 2.76}, "Si": {"count": 2, "shortest_Å": 2.73, "mean_Å": 2.93}}, "charge_e": 1.12, "volume_Å³": 14.0, "moment_μB": 0.0}, "jump_Å": 2.29, "neighbours_left_behind": 5, "other_atoms_that_moved_over_1_Å": ["Pd 2.5"], "band": [[0.0, 0.0], [0.1, 0.12], [0.3, 0.31], [1.1], [1.7, 0.46], [2.0, 0.19], [2.1, 0.09], [2.1, -0.09], [2.1, -0.11], [2.2, -0.48], [2.3, -0.66]], "moved_with_spin": false, "rise_in_the_cell's_pressure_from_start_to_top_GPa": 0.05, "estimated_change_at_a_relaxed_volume_eV": {"barrier": 0.0}}, "notes_on_the_results": {"doubts": ["At the start, a host atom lies over 1 Å from its place in the hop of the host's own atom.", "At the end, a host atom lies over 1 Å from its place in the hop of the host's own atom."]}}, {"hop": 2, "cell": 1, "between_sites_of": "Pd", "barrier_eV": {"r²SCAN": 0.6, "PBEsol": 0.59, "RPBE": 0.63}, "end_over_start_eV": {"r²SCAN": 0.42, "PBEsol": 0.53, "RPBE": 0.48}, "substitution_energy_eV": {"r²SCAN": 1.48, "PBEsol": 1.12, "RPBE": 1.3}, "binding_to_the_vacancy_eV": {"r²SCAN": -0.24, "PBEsol": -0.28, "RPBE": -0.26}, "activation_over_the_host's_own_atom_eV": {"r²SCAN": 0.51, "PBEsol": 0.75, "RPBE": 0.57}, "barrier_of_the_host's_own_atom_eV": {"r²SCAN": 0.32, "PBEsol": 0.11, "RPBE": 0.32}, "vacancy's_formation_energy_with_no_guest_eV": {"r²SCAN": 1.43, "PBEsol": 1.51, "RPBE": 1.29}, "log10_of_the_hop's_rate_per_s": {"100 °C": {"r²SCAN": 4.8, "PBEsol": 5.0, "RPBE": 4.4, "spread": 0.6}, "400 °C": {"r²SCAN": 8.7, "PBEsol": 8.8, "RPBE": 8.4, "spread": 0.4}}, "in_r²SCAN": {"with_no_vacancy": {"distance_from_the_site_Å": 0.3, "neighbours": {"Pd": {"count": 11, "shortest_Å": 2.58, "mean_Å": 2.8}, "Si": {"count": 2, "shortest_Å": 2.66, "mean_Å": 2.83}}, "charge_e": 1.04, "volume_Å³": 14.5, "moment_μB": 0.0}, "at_the_start": {"neighbours": {"Pd": {"count": 10, "shortest_Å": 2.58, "mean_Å": 2.79}, "Si": {"count": 2, "shortest_Å": 2.7, "mean_Å": 2.88}}, "charge_e": 1.06, "volume_Å³": 15.4, "moment_μB": 0.0, "atoms_near": "Pd -0.62 -1.82 1.72; Pd 2.46 0.69 0.42; Pd -1.65 1.98 -0.43; Pd 1.60 -0.47 -2.07; Si -0.64 0.73 -2.52; Pd 0.68 0.31 2.59; Pd 1.12 2.12 -1.45; Pd 2.02 -1.92 0.39; Pd 0.71 2.61 1.11; Pd -0.75 -1.93 -2.20; Si 0.06 -3.04 -0.23; Pd -2.76 -0.23 -1.63"}, "at_the_top": {"neighbours": {"Pd": {"count": 8, "shortest_Å": 2.57, "mean_Å": 2.88}, "Si": {"count": 2, "shortest_Å": 2.54, "mean_Å": 2.55}}, "charge_e": 0.82, "volume_Å³": 17.0, "moment_μB": 0.0}, "moving_most_across_the_top": "the guest", "at_the_end": {"neighbours": {"Pd": {"count": 8, "shortest_Å": 2.57, "mean_Å": 2.86}, "Si": {"count": 2, "shortest_Å": 2.5, "mean_Å": 2.55}}, "charge_e": 0.84, "volume_Å³": 17.2, "moment_μB": 0.0}, "jump_Å": 1.96, "neighbours_left_behind": 8, "other_atoms_that_moved_over_1_Å": [], "band": [[0.0, 0.0], [0.0, 0.2], [0.2, 0.18], [0.1, 0.09], [0.2, 0.22], [0.4, 0.09], [0.7, 0.48], [1.3], [1.8, 0.65], [2.0, 0.64]], "moved_with_spin": false, "rise_in_the_cell's_pressure_from_start_to_top_GPa": -0.42, "estimated_change_at_a_relaxed_volume_eV": {"barrier": -0.02}}}, {"hop": 3, "cell": 2, "between_sites_of": "Pd", "no_barrier": "Beside this guest, a host atom (Si) moved into the vacancy, so the guest doesn't make this hop.", "no_binding": "The vacancy didn't stay open beside this guest.", "substitution_energy_eV": {"r²SCAN": 1.82, "PBEsol": 1.58, "RPBE": 1.62}, "barrier_of_the_host's_own_atom_eV": {"r²SCAN": 0.32, "PBEsol": 0.37, "RPBE": 0.31}, "vacancy's_formation_energy_with_no_guest_eV": {"r²SCAN": 1.72, "PBEsol": 1.92, "RPBE": 1.55}, "in_r²SCAN": {"with_no_vacancy": {"distance_from_the_site_Å": 0.1, "neighbours": {"Pd": {"count": 10, "shortest_Å": 2.55, "mean_Å": 2.76}, "Si": {"count": 3, "shortest_Å": 2.54, "mean_Å": 2.71}}, "charge_e": 0.99, "volume_Å³": 14.0, "moment_μB": 0.0}, "at_the_start": {"neighbours": {"Pd": {"count": 9, "shortest_Å": 2.56, "mean_Å": 2.8}, "Si": {"count": 4, "shortest_Å": 2.46, "mean_Å": 2.72}}, "charge_e": 0.85, "volume_Å³": 14.5, "moment_μB": 0.0}}}, {"hop": 4, "cell": 3, "between_sites_of": "Pd", "barrier_eV": {"r²SCAN": 0.5, "PBEsol": 0.53, "RPBE": 0.52}, "end_over_start_eV": {"r²SCAN": -0.41, "PBEsol": -0.51, "RPBE": -0.39}, "substitution_energy_eV": {"r²SCAN": 2.04, "PBEsol": 1.82, "RPBE": 1.84}, "binding_to_the_vacancy_eV": {"r²SCAN": -0.29, "PBEsol": -0.27, "RPBE": -0.33}, "activation_over_the_host's_own_atom_eV": {"r²SCAN": 0.35, "PBEsol": 0.44, "RPBE": 0.41}, "barrier_of_the_host's_own_atom_eV": {"r²SCAN": 0.45, "PBEsol": 0.36, "RPBE": 0.44}, "vacancy's_formation_energy_with_no_guest_eV": {"r²SCAN": 1.2, "PBEsol": 1.44, "RPBE": 1.07}, "log10_of_the_hop's_rate_per_s": {"100 °C": {"r²SCAN": 6.1, "PBEsol": 5.8, "RPBE": 5.9, "spread": 0.3}, "400 °C": {"r²SCAN": 9.4, "PBEsol": 9.2, "RPBE": 9.3, "spread": 0.2}}, "in_r²SCAN": {"with_no_vacancy": {"distance_from_the_site_Å": 0.1, "neighbours": {"Pd": {"count": 9, "shortest_Å": 2.68, "mean_Å": 2.78}, "Si": {"count": 3, "shortest_Å": 2.51, "mean_Å": 2.56}}, "charge_e": 0.77, "volume_Å³": 14.7, "moment_μB": 0.0}, "at_the_start": {"neighbours": {"Pd": {"count": 8, "shortest_Å": 2.69, "mean_Å": 2.79}, "Si": {"count": 3, "shortest_Å": 2.53, "mean_Å": 2.56}}, "charge_e": 0.76, "volume_Å³": 15.9, "moment_μB": 0.0, "atoms_near": "Si -2.06 -0.30 1.45; Si -0.48 1.10 -2.23; Si 1.84 -1.41 1.17; Pd 0.32 2.63 -0.47; Pd -1.97 -1.11 -1.46; Pd 2.38 0.55 -1.14; Pd 1.97 1.23 1.47; Pd -0.04 -1.20 2.55; Pd -0.79 1.94 1.92; Pd 0.56 -1.01 -2.66; Pd -2.34 1.70 -0.48; Pd 2.45 -2.32 -1.00"}, "at_the_top": {"neighbours": {"Pd": {"count": 8, "shortest_Å": 2.57, "mean_Å": 2.92}, "Si": {"count": 3, "shortest_Å": 2.53, "mean_Å": 2.56}}, "volume_Å³": 17.1, "moment_μB": 0.0, "atoms_near": "Si 2.21 -0.01 1.23; Si -0.04 2.01 -1.61; Pd -2.02 -0.17 -1.58; Si -1.79 0.98 1.57; Pd 0.24 0.14 2.67; Pd 0.73 0.00 -2.72; Pd -1.87 -1.50 1.59; Pd 2.43 1.53 -0.92; Pd 2.60 -1.24 -0.91; Pd 0.87 -2.33 1.84; Pd -2.00 2.64 -0.26; Si -0.87 -1.94 -2.84; Pd -2.00 -2.79 -0.90"}, "moving_most_across_the_top": "the guest", "at_the_end": {"neighbours": {"Pd": {"count": 10, "shortest_Å": 2.52, "mean_Å": 2.86}, "Si": {"count": 3, "shortest_Å": 2.52, "mean_Å": 2.73}}, "charge_e": 0.94, "volume_Å³": 14.9, "moment_μB": 0.0}, "jump_Å": 2.86, "neighbours_left_behind": 7, "other_atoms_that_moved_over_1_Å": [], "band": [[0.0, 0.0], [0.4, 0.29], [1.1, 0.46], [1.8, 0.19], [2.1, -0.07], [2.6, -0.36], [2.9, -0.53]], "moved_with_spin": false, "rise_in_the_cell's_pressure_from_start_to_top_GPa": -0.34, "estimated_change_at_a_relaxed_volume_eV": {"barrier": -0.01}}}], "run_times": ["r²SCAN relaxations and elastic bands in our DFT code, for a hop into a vacancy, 4 runs (99 atoms): 26 to 36 s each on one H200.", "searches for lower electronic states, and single points in r²SCAN, PBEsol and RPBE, in our DFT code, 4 runs (99 atoms): 2,471 to 2,570 s each on 16 vCPUs (AMD EPYC, Intel Xeon).", "a search for paths on the learned potential PET-MAD-S 1.6, 4 runs (99 atoms): 625 to 645 s each on 4 vCPUs (AMD EPYC).", "r²SCAN relaxations and elastic bands in our DFT code, for a hop into a vacancy, 4 runs (99 atoms): 38 to 83 s each on one H100.", "searches for lower electronic states, and single points in r²SCAN, PBEsol and RPBE, in our DFT code, 9 runs (99 to 100 atoms): 33 to 123 s each on one H100.", "r²SCAN relaxations in our DFT code, of a guest on the host's site, 4 runs (100 atoms): 126 to 424 s each on 8 vCPUs (AMD EPYC, Intel Xeon).", "r²SCAN relaxation of an element's crystal in our DFT code, 2 runs (1 atoms): 9 s each on 8 vCPUs (AMD EPYC).", "PBEsol relaxation of an element's crystal in our DFT code, 2 runs (1 atoms): 7 to 9 s each on 8 vCPUs (AMD EPYC).", "RPBE relaxation of an element's crystal in our DFT code, 2 runs (1 atoms): 8 s each on 8 vCPUs (AMD EPYC).", "searches for lower electronic states, and single points in r²SCAN, PBEsol and RPBE, in our DFT code, 2 runs (100 atoms): 31 to 34 s each on one H200."]}